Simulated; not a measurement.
{"formula": "AuICl6", "space_group": "P-1", "property": "band gap", "method": {"name": "HSE06, without phonons or spin–orbit coupling, but for the values that name the coupling", "program": "dft", "known_error": "In our one test on a compound with trivalent Cu, Ag or Au, the mixed-valent AgO, HSE06's gap was a few tenths of an eV narrower than the measured one, though it often overstates other metals' gaps between d levels."}, "notes": ["HSE06's band edges were sought on its k-mesh, at points where the ground state's bands lie at or near their edges, and where its own levels pointed to a narrower gap. So a place that symmetry doesn't fix is usually taken from those bands, and is only rough.", "The change that spin–orbit coupling makes to the gap is from HSE06 made self-consistent with it.", "Coordinates of k are in the reciprocal axes of the conventional cell."], "structure": {"cell": {"a": 5.56, "b": 6.288, "c": 7.583, "alpha": 90.09, "beta": 110.85, "gamma": 114.86}, "sites": [["Au", "1a", 0, 0, 0], ["I", "1h", 0.5, 0.5, 0.5], ["Cl", "2i", 0.0687, 0.3394, 0.1714], ["Cl", "2i", 0.1565, 0.3068, 0.6551], ["Cl", "2i", 0.4114, 1.0002, 0.2177]], "relaxed_in": "r²SCAN+rVV10", "starting_structure": "a calculated one from the Alexandria database"}, "values": {"band_gap_eV": 1.61, "gap_type": "indirect", "valence_top_at": "zone-boundary point k = (−0.5, 0.5, 0.5)", "conduction_bottom_at": "zone-boundary point k = (0.5, 0, 0)", "least_direct_gap_eV": 1.88, "least_direct_gap_at": "near k = (−0.36, 0.36, 0.59)", "band_gap_with_spin_orbit_eV": 1.68, "least_direct_gap_with_spin_orbit_eV": 1.93}, "ground_state": {"method": "r²SCAN+rVV10", "program": "dft", "energy_above_hull_meV_per_atom": 44, "band_gap_eV": 0.82, "band_gap_with_spin_orbit_eV": 0.87, "magnetic_order": "none"}, "notes_on_the_results": {"notes": ["In hindsight, the test on AgO probably shows no error of HSE06's."]}, "run_times": {"this_property": ["HSE06 single point with band energies, 2 runs (8 atoms): 14 s (18 k-points, bands at 3 k-points) and 28 s (80 k-points, bands at 5 k-points) on 16 vCPUs (Intel Xeon).", "HSE06+SOC single point with band energies (8 atoms, 18 k-points, bands at 3 k-points): 83 s on 16 vCPUs (Intel Xeon).", "Together these used 33 vCPU-minutes."]}}